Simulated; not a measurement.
{"formula": "Mg6MnSe8", "space_group": "Fm-3m", "property": "refractive index and optical absorption", "method": {"name": "r²SCAN by independent particles, moved to HSE06's gap, without excitons, local fields, phonons or spin–orbit coupling", "program": "dft", "known_error": "We have no test on magnets, and in our tests on 54 other crystals with direct gaps over 1.2 eV, it missed the refractive index measured below the gap by 3% on average."}, "notes": ["In a magnet one shift for all transitions is crude, and those within an ion's own shell, which colour many such crystals, are missing. Its magnetic order, with its orbitals, has less symmetry than the given structure, and so adds to any difference between polarisations. Domains, or warmth, would average that part out.", "HSE06 can hold up moments and open a false gap in a compound that is really a metal, as many with one d electron or a mixed valence are.", "The onsets share the error of HSE06's gap. In our tests on 44 magnetic insulators of 3d metals, HSE06 missed the measured gap, mostly an edge of absorption, by 0.7 eV on average, and was usually too wide.", "The remaining notes are on the crystal's structure and ground state.", "r²SCAN can choose the wrong magnetic order, or give one to a crystal that really has none."], "caution": "Some of these results are doubtful; see the notes after them.", "values": {"refractive_index_at_long_wavelengths": 2.76, "electronic_permittivity": 7.61, "refractive_index_at_589_nm": 2.86, "abbe_number": null, "onset_of_direct_absorption_at_1_per_μm_eV": 1.22, "onset_above_band_gap_eV": 0.53, "onset_of_direct_absorption_at_10_per_μm_eV": 1.5, "direct_absorption_at_589_nm_per_μm": 9.4, "efficiency_of_an_ideal_solar_cell_0.5_μm_thick_by_direct_absorption_percent": 15.2}, "structure": {"cell": {"a": 10.858}, "sites": [["Mg", "24d", 0, 0.25, 0.25], ["Mn", "4a", 0, 0, 0], ["Se", "8c", 0.25, 0.25, 0.25], ["Se", "24e", 0.2344, 0, 0]], "relaxed_in": "r²SCAN", "starting_structure": "a calculated one from the Alexandria database"}, "ground_state": {"method": "r²SCAN", "program": "dft", "energy_above_hull_meV_per_atom": 29, "magnetic_order": "antiferromagnetic"}, "notes_on_the_results": {"notes": ["Every transition is moved up by 0.29 eV, which makes the least direct gap 1.04 eV, as in HSE06. The band gap in HSE06 is 0.69 eV, and without phonons nothing is absorbed between the two.", "The transition across r²SCAN's least direct gap is weak: its Kane energy 2|p|²/m is 0.05 eV, as a mean over polarisations. That is summed over the 3 transitions within about 0.03 eV of the lowest. The first transition at that point whose mean Kane energy is 1 eV or more lies 1.89 eV higher.", "Some polarisation reaches 1 per μm at 1.16 eV, and at 1.24 eV all of them do, a spread of 0.08 eV.", "Up to 8 eV, the mean ε₂, smoothed, has peaks of 4.1 at 1.6 eV, 4.6 at 2.5 eV, 3.7 at 3.2 eV and 12 at 6.5 eV.", "Light of 589 nm lies above the direct gap, so the index there is the real part of a complex one, which we haven't tested and which can change fast with the wavelength. The mean index doesn't rise from 656 nm to 486, where it is 2.77 and 2.52, so it has no Abbe number.", "Sunlight (AM1.5G) offers 60.9 mA/cm² above the band gap of 0.69 eV, of which a film 500 nm thick on a mirror, with no reflection at its front, absorbs 41.0 by direct transitions. With only the radiative loss of a perfect absorber with that gap, a film's efficiency would be 15.2%. With so indirect a gap a real film also absorbs with a phonon's help, as silicon does, and could be far more efficient.", "The order of its spins splits polarisations that the given structure makes alike, so the spread of the onsets is unsure, and the birefringence may owe something to that order.", "The remaining notes are on the crystal's structure and ground state.", "Without a U, the gap in r²SCAN of a compound with moments on an open d shell can be several times too narrow."]}, "run_times": {"this_property": ["HSE06 single point with band energies (30 atoms, 18 k-points, bands at 5 k-points, spin-polarised): 84 s on 32 vCPUs (AMD EPYC).", "PBEsol+U single point, 6 runs (30 atoms, 4 k-points, spin-polarised): 16 to 21 s each on 4 vCPUs (AMD EPYC), summing to 1.9 min.", "PBEsol+U search for the lowest filling of the orbitals (30 atoms, 4 k-points, spin-polarised, light settings): 45 s on 4 vCPUs (AMD EPYC).", "HSE06 single point with band energies (30 atoms, 18 k-points, bands at 5 k-points, spin-polarised): 8.0 min on 32 vCPUs (AMD EPYC).", "r²SCAN single point with independent-particle optics, 2 runs (30 atoms, 64 k-points, spin-polarised): 51 s (1 k-point for the optics, 53 empty bands) and 41 min (131 empty bands) on 16 vCPUs (AMD EPYC).", "Together these used 16 vCPU-hours."]}}